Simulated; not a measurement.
{"formula": "CaY2S4", "space_group": "Pnma", "property": "effective masses", "method": {"name": "r²SCAN without spin–orbit coupling or phonons, as the bare bands' conductivity masses, averaged over each edge's carriers at 300 K", "program": "The DFT code and BoltzTraP2 26.3.1", "known_error": "In our tests against HSE06 with spin–orbit coupling, r²SCAN's mean masses were 8% off for the electrons of 12 semiconductors and 13% off for the holes of nine, which were mostly too light."}, "notes": ["A carrier's mass is the harmonic mean over directions.", "The distance to the next band is the least at one k-point, among the states within 0.1 eV of the edge.", "The remaining notes are on the crystal's structure and ground state.", "The gap in r²SCAN is typically 20 to 30% too narrow, by our tests."], "caution": "The crystal's structure or ground state is in some doubt; see the notes after the results.", "values": {"electron_mass_mₑ": 0.52, "electron_masses_by_direction_mₑ": {"along b": 0.3, "along a": 0.61, "along c": 1.3}, "electron_density_of_states_mass_mₑ": 0.61, "effective_density_of_conduction_states_at_300_K_per_cm3": 1.2e+19, "conduction_bottom_at": "Γ", "distance_to_the_next_conduction_band_eV": 0.17, "hole_mass_mₑ": 0.84, "hole_masses_by_direction_mₑ": {"along c": 0.38, "along a": 1.7, "along b": 2.9}, "hole_density_of_states_mass_mₑ": 1.4, "effective_density_of_valence_states_at_300_K_per_cm3": 4e+19, "valence_top_at": "Γ", "distance_to_the_next_valence_band_eV": 0.1}, "structure": {"cell": {"a": 12.997, "b": 3.898, "c": 13.133}, "sites": [["Ca", "4c", 0.1298, 0.25, 0.0819], ["Y", "4c", 0.3541, 0.25, 0.2967], ["Y", "4c", 0.3917, 0.25, 0.9168], ["S", "4c", 0.0288, 0.25, 0.8824], ["S", "4c", 0.2442, 0.25, 0.4744], ["S", "4c", 0.2821, 0.25, 0.737], ["S", "4c", 0.4672, 0.25, 0.1173]], "relaxed_in": "r²SCAN", "starting_structure": "a calculated one from the Materials Project"}, "ground_state": {"method": "r²SCAN", "program": "dft", "energy_above_hull_meV_per_atom": 0, "magnetic_order": "none"}, "notes_on_the_results": {"notes": ["The remaining notes are on the crystal's structure and ground state.", "Learned potentials relaxed some other structures of this formula and put them higher, and DFT didn't calculate them, so one may still be lower."]}, "run_times": {"this_property": ["r²SCAN single point with band energies, 6 runs (28 atoms, 20 k-points): from 10 s (bands at 28 k-points) to 58 s (bands at 320 k-points) on 16 vCPUs (AMD EPYC), summing to 3.4 min.", "r²SCAN single point with band energies (28 atoms, 20 k-points, bands at 1 k-point): 15 s on 4 vCPUs (AMD EPYC).", "BoltzTraP2, band interpolation and Boltzmann transport (28 atoms, 8 bands, 494 irreducible k-points): 9 s on 4 vCPUs (Intel Xeon).", "Together these used 56 vCPU-minutes."]}}